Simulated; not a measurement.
{"formula": "La2RuGa2Ge4", "space_group": "I4/mmm", "property": "relaxed structure and formation energy", "method": {"name": "r²SCAN", "program": "dft", "known_error": "On alloys and other crystals with few anions or none in our tests, it missed measured formation enthalpies by 0.05 eV per atom and volumes by 1.5% on average. Its competing phases and elements may have used any of our builds. Put on one zero, their energies agreed within 0.13 meV per atom in nine of ten, but about one magnetic run in fifty ended in another state."}, "notes": ["A learned potential took the relaxation's first steps, and DFT finished it. No distortion of lower symmetry was looked for, except any that an order of spins or orbitals brings, so the crystal may be unstable against one.", "The hull is built from a list of measured and predicted phases of these elements, in the same method. Most of those were relaxed by a learned potential and then loosely by DFT, which in a few left the potential's cell as it was.", "In our tests the cohesive energies of 22 transition metals missed by 0.4 eV per atom on average, and a compound carries its elements' errors in proportion.", "The states at the Fermi level are averaged over about 0.1 eV.", "Our list of phases has no other structure of this formula, so none was compared."], "structure": {"cell": {"a": 6.36, "c": 8.899}, "sites": [["La", "4d", 0, 0.5, 0.25], ["Ru", "2a", 0, 0, 0], ["Ga", "4e", 0, 0, 0.2869], ["Ge", "8h", 0.2814, 0.2814, 0]], "relaxed_in": "r²SCAN", "before_relaxation": {"source": "a calculated one from the Alexandria database", "space_group": "I4/mmm", "cell": {"a": 6.396, "c": 8.933}, "sites": [["La", "4d", 0, 0.5, 0.25], ["Ru", "2a", 0, 0, 0], ["Ga", "4e", 0, 0, 0.2862], ["Ge", "8h", 0.2799, 0.2799, 0]]}}, "values": {"formation_energy_eV_per_atom": -0.573, "energy_above_hull_meV_per_atom": 104, "cohesive_energy_eV_per_atom": 4.5, "band_gap_eV": 0.0, "states_at_fermi_level_per_eV_per_atom": 0.47, "unenhanced_sommerfeld_coefficient_mJ_per_K2_per_mol_of_atoms": 1.11, "density_g_per_cm3": 7.46, "volume_Å3_per_atom": 20.0, "magnetic_order": "none", "dimensions_of_bonding": 3, "is_polar": false, "nearest_neighbours_Å": {"Ru–Ge": 2.53, "Ru–Ga": 2.55, "La–Ge": 3.18}, "neighbours": {"La": "8 Ge at 3.18 Å and 4 Ga at 3.20 Å [cuboctahedron]", "Ru": "4 Ge at 2.53 Å and 2 Ga at 2.55 Å", "Ga": "1 Ru at 2.55 Å, 4 Ge at 2.73 Å and 4 La at 3.20 Å", "Ge": "1 Ru at 2.53 Å, 2 Ga at 2.73 Å, 2 Ge at 2.78 Å and 4 La at 3.18 Å"}, "shortest_distances_of_other_pairs_Å": {"Ga–Ga": 3.79, "La–Ru": 3.88}, "lowest_mixture_of_other_formulas": [{"formula": "LaGaGe", "space_group": "P3m1", "share_of_atoms": 0.417, "formation_energy_eV_per_atom": -0.86, "structure_is_from": "Alexandria"}, {"formula": "LaRuGe3", "space_group": "I4mm", "share_of_atoms": 0.417, "formation_energy_eV_per_atom": -0.658, "structure_is_from": "the Materials Project"}, {"formula": "RuGa3", "space_group": "P4_2/mnm", "share_of_atoms": 0.111, "formation_energy_eV_per_atom": -0.398, "structure_is_from": "the Materials Project"}, {"formula": "Ge", "share_of_atoms": 0.056}], "energy_above_that_mixture_meV_per_atom": 104}, "notes_on_the_results": {"notes": ["The formation energy is relative to double hcp La, hcp Ru, α-Ga and diamond Ge.", "No lower state came from starting with parallel or opposed spins."]}, "run_times": {"relaxation_and_ground_state": ["The learned potential PET-MAD, first guess at the structure, which DFT may not use (9 atoms): 11 s on 4 vCPUs (AMD EPYC).", "r²SCAN single point, 7 runs: from 7 s (9 atoms, 192 k-points, light settings) to 35 s (18 atoms, 96 k-points, spin-polarised, light settings) on 4 vCPUs (Intel Xeon), summing to 2.4 min.", "r²SCAN single point (18 atoms, 96 k-points, spin-polarised, light settings): 9 s on 16 vCPUs (Intel Xeon).", "r²SCAN relaxation (9 atoms, 6×6×6 k-mesh, 5 steps): 23 s on 4 vCPUs (Intel Xeon).", "r²SCAN relaxation (9 atoms, 8×8×8 k-mesh, 4 steps): 20 s on 16 vCPUs (Intel Xeon).", "r²SCAN single point with band energies (9 atoms, 7×7×7 k-mesh, bands at 114 k-points): 6 s on 16 vCPUs (Intel Xeon).", "Together these used 21 vCPU-minutes."]}}